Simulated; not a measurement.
{"formula": "K2MgH4", "space_group": "I4/mmm", "property": "orbital make-up of the electronic states", "method": {"name": "r²SCAN, with Löwdin's projections of the states", "program": "our DFT code", "known_error": "In our tests on 61 crystals, our DFT code and VASP agreed within 0.05 eV on a centre and 1 point on a share nine times in ten, but another choice of orbitals often changes a share by 10 to 60% of itself, and typically moves a centre by 0.1 eV, or by 0.3 for an early metal's d and 0.7 for a metal's p."}, "notes": ["Our DFT code projects the states on free atoms' orbitals, made orthogonal by Löwdin's method, and our own script averages over energy, so counts and shares are approximate.", "A shell's centre is the mean energy of the middle 80% of its filled states, over all its element's atoms, and its marks are the means around their 10% and 90% points. Its count includes its share of the bonds, so a formally empty shell has one too.", "Energies are from the valence-band top, and states are counted down to −12 eV, or −17 for K 3p. A shell may have gaps between its marks, so its centre is a mean and needn't be a level. Weight in a distant band can pull a mark far out, and the centre too.", "The shares of the highest filled and the lowest empty state are means over any states that are degenerate with them. Those within 0.3 eV can differ, since a flatter band nearby can outweigh that state.", "The remaining notes are on the crystal's structure and ground state.", "The gap in r²SCAN is typically 20 to 30% too narrow, by our tests."], "caution": "Some of these results are doubtful; see the notes after them.", "structure": {"cell": {"a": 4.009, "c": 13.529}, "sites": [["K", "4e", 0, 0, 0.3558], ["Mg", "2a", 0, 0, 0], ["H", "4c", 0, 0.5, 0], ["H", "4e", 0, 0, 0.1479]], "relaxed_in": "r²SCAN", "starting_structure": "a measured one, of the deuterated compound, from the Crystallography Open Database"}, "values": {"filled_shells": {"K 3p": {"electrons_per_atom": 6.0, "centre_eV": -12.83, "lower_mark_eV": -13.0, "upper_mark_eV": -12.7}, "H 1s": {"electrons_per_atom": 1.6, "centre_eV": -1.26, "lower_mark_eV": -3.2, "upper_mark_eV": -0.2}}, "shares_within_0.3_eV_of_the_valence_band_top_percent": {"H 1s": 94, "the rest": 6}, "shares_within_0.3_eV_of_the_conduction_band_bottom_percent": {"H 1s": 2, "the rest": 98}, "shares_of_the_highest_filled_state_percent": {"H 1s": 97, "the rest": 3}, "shares_of_the_lowest_empty_state_percent": {"the rest": 100}}, "ground_state": {"method": "r²SCAN", "program": "our DFT code", "energy_above_hull_meV_per_atom": 0, "magnetic_order": "none"}, "notes_on_the_results": {"notes": ["The highest energy at which K 3p holds most of the states is −12.71 eV, and the next band begins 8.05 eV above that.", "The rest of the states lies in shells that aren't named, such as most elements' outer s, or in no orbital, as between the atoms. At the conduction-band bottom it is so large that the named shells are a poor description. Most metals' empty p shells aren't projected on, so their neighbours' counts and shares take in part of that weight."]}, "run_times": {"this_property": ["Our DFT code, r²SCAN single point with density of states (7 atoms, 7×7×7 k-mesh, 15×15×15 k-mesh for the density of states): 7 s on 16 vCPUs (AMD EPYC)."]}}